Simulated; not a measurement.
{"series": "Capture at the levels of Cu_Ge in germanium", "what_changes": "the charge", "about": "These values are gathered from the members' own records, and the series may have further members that aren't given here. A pair of members is compared in the methods that have both. The methods disagree on it if two put it in opposite orders, each by more than any stated margin, and it's otherwise too close to tell if one is within that margin. Signs are counted likewise. A percentage is null where the mean size is within the margin. Agreement between methods doesn't show that they're right.", "quantities": [{"quantity": "the level above the valence band, in eV", "methods_and_checks": ["DFT, in supercells of 120 to 224 sites, with the screened hybrid HSE06, r²SCAN with 1/ε∞ of exact exchange (DD-r²SCAN), the middle-range hybrid HISS and plain r²SCAN. Each has its own band edges and its own curves, along the line between the two charges' minima. A small v is a vacancy. HSE06's levels passed their lab check, missing 55 measured ones, mostly in Si, Ge and GaN, by 0.13 eV on average (10% of the gap), while HISS's and r²SCAN's failed it. HSE06's differences within a host missed by 0.14 eV, nearly their own mean size, its only three in oxides were about 0.4 eV too shallow, and no gate oxide or silicon nitride was checked."], "members": [{"member": "(0/-1)", "note": "Its own record has further notes.", "HSE06": 0.15, "DD-r²SCAN": 0.15, "HISS": 0.15, "r²SCAN": 0.1}, {"member": "(-1/-2)", "note": "Its own record has further notes.", "HSE06": 0.36, "DD-r²SCAN": 0.36, "HISS": 0.47}, {"member": "(-2/-3)", "note": "It's outside the gap in r²SCAN.", "DD-r²SCAN": 0.58, "HISS": 0.73, "r²SCAN": 0.49}]}, {"quantity": "the mean of the two charges' relaxation energies, in eV", "methods_and_checks": ["DFT, in supercells of 120 to 224 sites, with the screened hybrid HSE06, r²SCAN with 1/ε∞ of exact exchange (DD-r²SCAN), the middle-range hybrid HISS and plain r²SCAN. Each has its own band edges and its own curves, along the line between the two charges' minima. A small v is a vacancy. These missed their lab check: 20 in HSE06, mostly in GaN, were too large by 0.17 eV on average (53% of their mean), as an offset and not a factor, though changes within a host were good to 28%."], "members": [{"member": "(0/-1)", "note": "Its own record has further notes."}, {"member": "(-1/-2)", "note": "Its own record has further notes."}, {"member": "(-2/-3)"}]}, {"quantity": "the classical barrier to capturing an electron, in eV, where the level is in the gap and the curves give one under 2.5", "methods_and_checks": ["DFT, in supercells of 120 to 224 sites, with the screened hybrid HSE06, r²SCAN with 1/ε∞ of exact exchange (DD-r²SCAN), the middle-range hybrid HISS and plain r²SCAN. Each has its own band edges and its own curves, along the line between the two charges' minima. A small v is a vacancy. These missed their lab check: half of 16 in HSE06 were 0.12 to 2.3 eV where the measured activation energy is under 0.09, so a high one doesn't show that the real capture is slow."], "members": [{"member": "(0/-1)", "note": "Its own record has further notes. HSE06's, DD-r²SCAN's and r²SCAN's rest on an extended curve."}, {"member": "(-1/-2)", "note": "Its own record has further notes. HSE06's, DD-r²SCAN's, HISS's and r²SCAN's rest on an extended curve."}, {"member": "(-2/-3)"}]}, {"quantity": "the classical barrier to capturing a hole, in eV, where the level is in the gap and the curves give one under 2.5", "methods_and_checks": ["DFT, in supercells of 120 to 224 sites, with the screened hybrid HSE06, r²SCAN with 1/ε∞ of exact exchange (DD-r²SCAN), the middle-range hybrid HISS and plain r²SCAN. Each has its own band edges and its own curves, along the line between the two charges' minima. A small v is a vacancy. These missed their lab check: half of 16 in HSE06 were 0.12 to 2.3 eV where the measured activation energy is under 0.09, so a high one doesn't show that the real capture is slow."], "members": [{"member": "(0/-1)", "note": "Its own record has further notes. HSE06's and DD-r²SCAN's rest on an extended curve."}, {"member": "(-1/-2)", "note": "Its own record has further notes. HSE06's and DD-r²SCAN's rest on an extended curve."}, {"member": "(-2/-3)", "note": "HSE06's, DD-r²SCAN's and HISS's rest on an extended curve."}]}]}